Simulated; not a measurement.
{"formula": "CaMgCo2Ge2", "space_group": "P-3m1", "property": "orbital make-up of the electronic states", "method": {"name": "r²SCAN, with Löwdin's projections of the states", "program": "our DFT code", "known_error": "In our tests on 61 crystals, our DFT code and VASP agreed within 0.05 eV on a centre and 1 point on a share nine times in ten, but another choice of orbitals often changes a share by 10 to 60% of itself, and typically moves a centre by 0.1 eV, or by 0.3 for an early metal's d and 0.7 for a metal's p."}, "notes": ["Our DFT code projects the states on free atoms' orbitals, made orthogonal by Löwdin's method, and our own script averages over energy, so counts and shares are approximate.", "A shell's centre is the mean energy of the middle 80% of its filled states, over all its element's atoms, and its marks are the means around their 10% and 90% points. Its count includes its share of the bonds, so a formally empty shell has one too.", "Energies are from the Fermi level, and states are counted down to −12 eV, or −17 for Ge 4s and Ge 4p. A shell may have gaps between its marks, so its centre is a mean and needn't be a level. Weight in a distant band can pull a mark far out, and the centre too.", "Densities of states are of both spins, and are converged to about 5%, except beside narrow peaks and in dips. Those at the Fermi level are averaged over about 0.1 eV, so beside a steep edge they take in its tail.", "The rest of the states lies in shells that aren't named, such as most elements' outer s, or in no orbital, as between the atoms. Most metals' empty p shells aren't projected on, so their neighbours' counts and shares take in part of that weight.", "The empty d shell of Ca is projected on for the shares, and not for the counts.", "The d shell of Ca is wide enough to take in part of the neighbours' states, so its weight at the Fermi level can be too high.", "The remaining notes are on the crystal's structure and ground state.", "r²SCAN puts the magnetic metals Cr, Fe and Co too low in energy beside many of their compounds, so one that has been made can seem unstable, most of all where that element is among its competing phases.", "r²SCAN can give a metal moments that are too large, or that the real one lacks, and can choose the wrong order."], "caution": "The crystal's structure or ground state is in some doubt; see the notes after the results.", "structure": {"cell": {"a": 4.138, "c": 6.939}, "sites": [["Ca", "1a", 0, 0, 0], ["Mg", "1b", 0, 0, 0.5], ["Co", "2d", "1/3", "2/3", 0.361], ["Ge", "2d", "1/3", "2/3", 0.7133]], "relaxed_in": "r²SCAN", "starting_structure": "a calculated one from the Alexandria database"}, "values": {"filled_shells": {"Co 3d": {"electrons_per_atom": 8.0, "centre_eV": -2.07, "lower_mark_eV": -3.7, "upper_mark_eV": -0.7}, "Ge 4s": {"electrons_per_atom": 1.6, "centre_eV": -8.99, "lower_mark_eV": -10.4, "upper_mark_eV": -4.7}, "Ge 4p": {"electrons_per_atom": 3.6, "centre_eV": -3.12, "lower_mark_eV": -5.1, "upper_mark_eV": -0.9}}, "states_at_the_fermi_level_per_eV_per_atom": 0.47, "mean_states_per_eV_per_atom_in_ranges_from_the_fermi_level": {"−1.5 to 0 eV": 0.81, "−0.3 to 0 eV": 0.41, "0 to 0.3 eV": 0.53, "0 to 1.5 eV": 0.54}, "shares_at_the_fermi_level_percent": {"Co 3d": 59, "Ge 4p": 22, "Ca 3d": 9, "Ge 4s": 2, "the rest": 8}, "states_at_the_fermi_level_per_eV_per_atom_of_its_element": {"Ca 3d": 0.25, "Co 3d": 0.84, "Ge 4s": 0.025, "Ge 4p": 0.31}}, "ground_state": {"method": "r²SCAN", "program": "our DFT code", "energy_above_hull_meV_per_atom": 81, "magnetic_order": "antiferromagnetic"}, "notes_on_the_results": {"notes": ["Within 1.5 eV of the Fermi level the density of states, per eV and atom and averaged over about 0.1 eV, is highest (1.17) at −1.00 eV. Within 1.5 eV of the Fermi level it is lowest (0.40) at −0.15 eV.", "The remaining notes are on the crystal's structure and ground state.", "In its magnetic order, a distortion strains the crystal by up to 0.7% and shifts atoms by up to 0.02 Å, which is averaged out in the structure that is given."]}, "run_times": {"this_property": ["Our DFT code, r²SCAN single point with density of states, 2 runs (12 atoms, 486 k-points, 3,179-point k-mesh for the density of states, spin-polarised): 2.1 to 2.3 min each on 16 vCPUs (AMD EPYC).", "Of these, the runs added for the analysis of the shells (methods run: r²SCAN) used 37 vCPU-minutes.", "Of these, the runs added for the analysis of the Fermi level (methods run: r²SCAN) used 34 vCPU-minutes.", "A calculation may also rest on runs that weren't added for it."]}}